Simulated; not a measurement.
{"formula": "YRh4CuGa2", "space_group": "P4/mmm", "property": "optical response and colour of a metal", "method": {"name": "r²SCAN", "program": "dft", "known_error": "In our tests on 21 metals, its reflectance near 633 nm missed the measured one by 4 percentage points in the median, but by 19 to 28 in copper, TiN and AuAl₂, and in an earlier test by 38 in VN."}, "notes": ["The spectrum is that of independent particles, without local fields or spin–orbit coupling. The free electrons' damping isn't calculated, but taken as 0.1 eV. The transitions between bands are smeared by 0.1 eV, and their lifetimes, which would smooth peaks and dips, are left out.", "A reflectance is a flat surface's at normal incidence, and the colour is that of its mirror reflection in daylight. They and ε are means over polarisations. The film is free-standing and has that mean ε, and the sunlight is AM1.5G. The sphere is far smaller than the wavelength, and a value for a range is a mean over photon energy.", "The lowest plasmon is taken as the first energy at which ε₁ rises through zero with an ε₂ under 2, or under 5 if that zero is sharp. The strongest peak of energy loss can lie far higher. Over 8 eV ε₁ often grazes zero, so the plasmon can be many eV wide, and another zero could have counted. Its energy hasn't been tested against measurement."], "structure": {"cell": {"a": 4.342, "c": 6.239}, "sites": [["Y", "1a", 0, 0, 0], ["Rh", "4i", 0, 0.5, 0.2728], ["Cu", "1d", 0.5, 0.5, 0.5], ["Ga", "1b", 0, 0, 0.5], ["Ga", "1c", 0.5, 0.5, 0]], "relaxed_in": "r²SCAN", "starting_structure": "a calculated one from the Open Quantum Materials Database"}, "values": {"unscreened_plasma_energy_of_free_electrons_eV": 3.69, "least_unscreened_plasma_energy_over_polarisations_eV": 3.24, "polarisation_of_plasmon_and_onset": "across c", "lowest_plasmon_eV": 13.75, "interband_onset_eV": null, "reflectance_percent": {"450 nm": 49, "550 nm": 55, "633 nm": 52, "650 nm": 52}, "permittivity_at_633_nm": {"ε1": 6.7, "ε2": 23}, "interband_ε2": {"0.5 eV": 33, "0.75 eV": 28, "1 eV": 23, "1.25 eV": 23, "1.5 eV": 23, "2 eV": 22, "3 eV": 16, "5 eV": 6.6}, "colour_CIELAB": {"L*": 78, "a*": -4, "b*": 4, "C*": 6}, "sunlight_absorbed_by_an_opaque_piece_percent": 46, "daylight_through_a_10_nm_film_percent": 19, "width_of_hyperbolic_range_eV": 0.0, "absorption_of_a_small_sphere_in_water_um2_per_um3": {"400 to 700 nm": 13, "700 to 1350 nm": 5.0}, "mean_interband_ε2_from_800_to_2500_nm": 25}, "ground_state": {"method": "r²SCAN", "program": "dft", "energy_above_hull_meV_per_atom": 51, "magnetic_order": "none"}, "notes_on_the_results": {"notes": ["The free electrons' plasma energy is 3.69 eV (3.9 across c and 3.2 along c). The plasmon is given for light polarised across c, where the crystal conducts best. That polarisation's ε₁ first rises through zero at 0.92 eV, but with an ε₂ of 26 that is too damped to count as a plasmon. The lowest zero that is sharp, or has little loss, is the plasmon at 13.75 eV.", "For light polarised across c, the ε₂ of the transitions between bands is already over 1 at 0.3 eV, the lowest energy that is looked at, so no onset is given. A clear window, in which it stays under 1 just above the plasmon, is looked for only where the plasmon lies under 5 eV.", "At 633 nm, depending on the polarisation, it reflects 50% across c and 55% along c, a contrast of 5 points.", "The absorption of a small sphere of it in water has no strong, clear peak between 0.5 and 5 eV, but rises to 70 μm² per μm³ by 5 eV. The sphere's plasmon needs ε₁ near −3.5 and a small ε₂.", "From 2.72 eV to 3.98 eV, ε₁ is negative for one polarisation and positive for another, and that is the widest of several such stretches. But to count as hyperbolic it has to be larger in size than ε₂ in both, and no such range is 0.05 eV wide. Within that stretch it comes nearest at 3.04 eV, where ε is 3.1 + 15i across c and −3.6 + 17i along c."]}, "run_times": {"this_property": ["r²SCAN single point with independent-particle optics (8 atoms, 490 k-points, 245-point k-mesh for the optics, 125 bands, k·p interpolation between the k-points): 63 s on 4 vCPUs (AMD EPYC)."]}}